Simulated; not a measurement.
{"formula": "Ba3LaNb3O12", "space_group": "R3m", "property": "orbital make-up of the electronic states", "method": {"name": "r²SCAN, with Löwdin's projections of the states", "program": "our DFT code", "known_error": "In our tests on 61 crystals, our DFT code and VASP agreed within 0.05 eV on a centre and 1 point on a share nine times in ten, but another choice of orbitals often changes a share by 10 to 60% of itself, and typically moves a centre by 0.1 eV, or by 0.3 for an early metal's d and 0.7 for a metal's p."}, "notes": ["Our DFT code projects the states on free atoms' orbitals, made orthogonal by Löwdin's method, and our own script averages over energy, so counts and shares are approximate.", "A shell's centre is the mean energy of the middle 80% of its filled states, over all its element's atoms, and its marks are the means around their 10% and 90% points. Its count includes its share of the bonds, so a formally empty shell has one too.", "What a shell has below the lowest energy that is counted, as in the 2s bands of N, O and F, is left out, so its count can be short.", "Energies are from the valence-band top, and states are counted down to −12 eV, or −17 for Ba 5p. A shell may have gaps between its marks, so its centre is a mean and needn't be a level. Weight in a distant band can pull a mark far out, and the centre too.", "The shares of the highest filled and the lowest empty state are means over any states that are degenerate with them. Those within 0.3 eV can differ, since a flatter band nearby can outweigh that state.", "The rest of the states lies in shells that aren't named, such as most elements' outer s, or in no orbital, as between the atoms. Most metals' empty p shells aren't projected on, so their neighbours' counts and shares take in part of that weight.", "The empty d shell of Ba is projected on for the shares, and not for the counts.", "The d shells of Ba and La are wide enough to take in part of the neighbours' states, so their weight in the filled states can be too high.", "The f shell of La is empty in the free atom, so its count is mixed in from other states, and its weight in the filled states depends much on the projection.", "r²SCAN puts the empty f levels of La too low, so their share of the lowest empty states can be too high.", "These states are calculated without spin–orbit coupling, which would split Ba 5p.", "The remaining notes are on the crystal's structure and ground state.", "In a wide-gap oxide of Ti, V, Nb, Ta, Mo or W, the gap in r²SCAN is typically 0 to 15% below the measured edge of absorption, by our tests."], "structure": {"cell": {"a": 5.757, "c": 27.618}, "sites": [["Ba", "3a", 0, 0, 0], ["Ba", "3a", 0, 0, 0.157], ["Ba", "3a", 0, 0, 0.5785], ["La", "3a", 0, 0, 0.4326], ["Nb", "3a", 0, 0, 0.2896], ["Nb", "3a", 0, 0, 0.7134], ["Nb", "3a", 0, 0, 0.8646], ["O", "9b", 0.1639, 0.8361, 0.3292], ["O", "9b", 0.1671, 0.8329, 0.4977], ["O", "9b", 0.1652, 0.8348, 0.7445], ["O", "9b", 0.1679, 0.8321, 0.9129]], "relaxed_in": "r²SCAN", "starting_structure": "a calculated one from the Alexandria database"}, "values": {"filled_shells": {"Ba 5p": {"electrons_per_atom": 5.9, "centre_eV": -10.04, "lower_mark_eV": -10.4, "upper_mark_eV": -8.2}, "La 5d": {"electrons_per_atom": 1.1, "centre_eV": -2.58, "lower_mark_eV": -4.7, "upper_mark_eV": -1.1}, "La 4f": {"electrons_per_atom": 0.2, "centre_eV": -1.69, "lower_mark_eV": -3.4, "upper_mark_eV": -0.6}, "Nb 4d": {"electrons_per_atom": 2.6, "centre_eV": -3.26, "lower_mark_eV": -4.5, "upper_mark_eV": -1.8}, "O 2p": {"electrons_per_atom": 5.0, "centre_eV": -1.85, "lower_mark_eV": -3.9, "upper_mark_eV": -0.4}}, "shares_within_0.3_eV_of_the_valence_band_top_percent": {"O 2p": 96, "Ba 5d": 1, "the rest": 1}, "shares_within_0.3_eV_of_the_conduction_band_bottom_percent": {"Nb 4d": 68, "O 2p": 16, "La 4f": 7, "Ba 5d": 4, "La 5d": 3, "the rest": 3}, "shares_of_the_highest_filled_state_percent": {"O 2p": 99, "the rest": 1}, "shares_of_the_lowest_empty_state_percent": {"Nb 4d": 75, "O 2p": 13, "Ba 5d": 3, "La 5d": 2, "La 4f": 1, "the rest": 5}}, "ground_state": {"method": "r²SCAN", "program": "our DFT code", "energy_above_hull_meV_per_atom": 49, "magnetic_order": "none"}, "notes_on_the_results": {"notes": ["The highest energy at which Ba 5p holds most of the states is −9.68 eV, and the next band begins 5.15 eV above that."]}, "run_times": {"this_property": ["Our DFT code, r²SCAN single point with density of states, 2 runs (19 atoms, 5×5×5 k-mesh, 12×12×12 k-mesh for the density of states): 60 to 62 s each on 16 vCPUs (AMD EPYC).", "Of these, the runs added for the analysis of the shells (methods run: r²SCAN) used 17 vCPU-minutes.", "Of these, the runs added for the analysis of the band edges (methods run: r²SCAN) used 16 vCPU-minutes.", "A calculation may also rest on runs that weren't added for it."]}}